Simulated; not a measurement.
{"formula": "LuBi(BO3)2", "space_group": "R-3", "property": "point defect", "of": {"defect": "Nd on Bi's site"}, "method": {"name": "r²SCAN supercell at one k-point, searched from several starting structures in PBEsol, corrected for its size, and set against HSE06's band edges, with the 4f electrons of Nd held in the core, as many as Nd³⁺ has", "program": "VASP 6.6.1, with our DFT code for the band edges and the permittivity, and pydefect 0.10.1 for the correction", "known_error": "This sort of defect wasn't checked systematically, but donors' levels deeper than 0.1 eV were 0.4 eV from measured ones on average, and anion vacancies' 0.6 eV; any level at which the 4f shell of Nd gains or loses an electron is missing, and so is any charge that needs one; formation energies were 0.5 eV off for Schottky and Frenkel pairs, nearly all in halides, and a like calculation of neutral oxygen vacancies was 0.8 eV off."}, "notes": ["Charges from +2 to −2 were calculated, in a supercell of 60 atoms whose images lie 9.5 Å apart. There, at one mean-value k-point, away from Γ, VASP relaxed 15 defect structures with PBEsol, and then, with r²SCAN, the best at each charge that the defect held. A relaxation stops, often at its first step in the second functional, once it is predicted to gain under 4 meV more in the first or 8 meV in the second, and that gain is counted. One that runs out of steps may have up to 50 meV left. The size correction (after Kumagai and Oba) uses a static permittivity of 17.0 to 19.6 by axis.", "The band edges are HSE06's, by our DFT code, 5.2 eV apart. Aligned by the mean electrostatic potential, HSE06's valence-band top lies 0.61 eV below r²SCAN's, and its conduction-band bottom 0.27 eV above r²SCAN's, whose gap is 4.37 eV with the supercell's settings. These values leave out spin–orbit coupling, which narrows the ground state's gap by 0.92 eV. Unless it is said below, a deep level stays put while those edges move, so its depth changes by that edge's shift.", "An electron that might trap itself beside it wasn't sought. Only the nearest neighbours are listed, so longer bonds may be left out.", "The remaining notes are on the crystal's structure and ground state.", "With spin–orbit coupling a gap in r²SCAN is usually too narrow, so it needn't be nearer the real one than the gap without."], "caution": "Some of these results are doubtful; see the notes after them.", "values": {"stable_charges": null, "transition_levels": null, "formation_energy_with_fermi_level_at_valence_band_top_eV": null, "formation_energy_with_fermi_level_in_mid_gap_eV": null}, "structure": {"cell": {"a": 5.025, "c": 16.617}, "sites": [["Lu", "3a", 0, 0, 0], ["Bi", "3b", 0, 0, 0.5], ["B", "6c", 0, 0, 0.2528], ["O", "18f", 0.0215, 0.2844, 0.7473]], "relaxed_in": "r²SCAN", "starting_structure": "a calculated one, made by putting other elements into a structure from the Materials Project or the Crystallography Open Database and relaxing it with the learned potential PET-OMat"}, "ground_state": {"method": "r²SCAN", "program": "our DFT code", "energy_above_hull_meV_per_atom": 11, "magnetic_order": "none"}, "notes_on_the_results": {"notes": ["The defect's levels aren't settled, since at a charge of −2 the whole cell rearranged. Started from the same rearrangement, the perfect supercell gains nothing that matters in PBEsol, so the rearrangement is the defect's own, and reaches too far for this cell.", "The study goes on without counting those runs of the defect, so none of the numbers below is settled. That leaves no calculated state at a charge of −2, though one there may be stable. It may lie far lower, so any formation energy below may be far too high, and any charge beyond those that were calculated is a guess. As the Fermi level rises through the gap, the defect's charge goes from 0 to −1. (0/−1) lies 4.45 eV above the valence-band top and 0.80 eV below the conduction-band bottom.", "At a charge of 0, it has 6 O at 2.40 Å, where Bi had 6 O at 2.39 Å. At a charge of −1, with one unpaired electron and 79% of the atoms' spin on one Bi, it has 8 O at 2.39 to 2.90 Å, where Bi had 6 O at 2.39 Å.", "Formation energy, not settled: 0.20 eV with the Fermi level in mid-gap (0.20 eV at the valence-band top and −0.61 eV at the conduction-band bottom), under the conditions of growth that favour the defect most, with chemical potentials, counted from the elements at 0 K, of −6.55 eV for Nd and 0.00 eV for Bi, in equilibrium with solid Bi₄O₃(BO₃)₂ from the Materials Project, solid Bi₃B₅O₁₂ from the Materials Project and solid NdBO₃ from the Materials Project. Where the energy is below zero, the defect would form until it had moved the Fermi level. These energies put the crystal 11 meV per atom above its competing phases of other formulas, which is within the functional's error, so it is taken as level with them, which narrows the chemical potentials' range or fixes them.", "At a charge of −1 the defect can capture a hole from the valence-band top, which frees 4.45 eV. Its luminescence isn't settled, since its levels aren't, so these numbers are only for information. The atoms then move, by 6.9 amu^½ Å in mass-weighted distance, and give 2.06 eV to phonons, so the emission peaks at 2.38 eV. Of that relaxation, 0.27 eV is the correction for the cell's size, mostly for the ions' polarisation beyond it. The motion and its forces are only those within the cell. By the forces that set off that motion, the phonons' mean energy is 37 meV, and so the Huang–Rhys factor is 56. That makes the band 0.65 eV wide at half its height in the cold, and 0.83 eV at 300 K. The two states' parabolas cross 0.69 eV up, which is the classical barrier to capture without light. Any error in HSE06's gap passes into these energies.", "At a charge of −2 at least one starting structure didn't settle, or rearranged the whole cell, and is left out. The 4f electrons of Nd are held in the core, so any band edge, level or trapping that they would bring is left out.", "These further numbers aren't settled. A state at a charge of −2 isn't counted, since the whole cell rearranged. If it is counted, then by r²SCAN's own states, at 0, −1 and −2, (0/−2) lies 1.14 eV below the conduction-band bottom. At a charge of +1 the search for a trapped hole found one that is bound by 0.63 eV, but only 21% of it lies on its leading atom. The distortion that traps the hole costs 0.81 eV, so that its light would peak at 3.80 eV.", "The remaining notes are on the crystal's structure and ground state.", "Without spin–orbit coupling, a wide gap in r²SCAN of an oxide of Bi is typically within about 10% of the measured edge of absorption."]}, "run_times": {"this_property": ["Our DFT code, r²SCAN single point (10 atoms, 81 k-points): 4 s on 4 vCPUs (Intel Xeon).", "Our DFT code, HSE06 single point with band energies (10 atoms, 50 k-points, bands at 2 k-points): 34 s on 16 vCPUs (Intel Xeon).", "Our DFT code, r²SCAN single point with band energies (10 atoms, 196 k-points, bands at 4 k-points): 22 s on 4 vCPUs (Intel Xeon).", "Our DFT code, r²SCAN DFPT Γ-point phonons, permittivity and Born charges with their ground state (10 atoms, 81 k-points, further k-points of its own for the field's response): 17 s on 16 vCPUs (Intel Xeon).", "pydefect, finite-size charge corrections, 17 runs: 2 to 4 s each on 4 vCPUs, summing to 41 s.", "Its runs, timed or not, include those on the perfect crystal, and any on an element, but not those behind its hull of competing phases."]}}